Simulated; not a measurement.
{"formula": "LuAgO2", "space_group": "R-3m", "property": "relaxed structure and formation energy", "method": {"name": "r²SCAN", "program": "dft", "known_error": "On oxides and halides in our tests, it missed measured formation enthalpies by 0.07 eV per atom and volumes by 1% on average. Its competing phases and elements may have used any of our builds. Put on one zero, their energies agreed within 0.13 meV per atom in nine of ten, but about one magnetic run in fifty ended in another state."}, "notes": ["A learned potential took the relaxation's first steps, and DFT finished it. No distortion of lower symmetry was looked for, except any that an order of spins or orbitals brings, so the crystal may be unstable against one.", "The hull is built from a list of measured and predicted phases of these elements, in the same method. Most of those were relaxed by a learned potential and then loosely by DFT, which in a few left the potential's cell as it was.", "In our tests the cohesive energies of 22 transition metals missed by 0.4 eV per atom on average, and a compound carries its elements' errors in proportion.", "The formation energy is relative to fcc Ag, hcp Lu (ferromagnetic in r²SCAN, unlike the real metal; the moments lower that metal by about 25 meV per Lu atom) and O₂ molecules.", "r²SCAN puts Cu's and Ag's filled d levels too high, so such a compound's gap is typically 0.8 to 1.5 eV too narrow, and can close."], "values": {"formation_energy_eV_per_atom": -2.472, "energy_above_hull_meV_per_atom": 0, "cohesive_energy_eV_per_atom": 5.69, "band_gap_eV": 2.48, "gap_is_direct": false, "least_direct_gap_eV": 3.27, "density_g_per_cm3": 8.38, "volume_Å3_per_atom": 15.6, "magnetic_order": "none", "dimensions_of_bonding": 3, "is_polar": false, "nearest_neighbours_Å": {"Ag–O": 2.07, "Lu–O": 2.23}, "neighbours": {"Ag": "2 O at 2.07 Å (180° apart)", "Lu": "6 O at 2.23 Å [LuO₆ octahedron, angles 80 to 100°]", "O": "1 Ag at 2.07 Å and 3 Lu at 2.23 Å"}, "shortest_distances_of_other_pairs_Å": {"Ag–Ag": 3.4, "Lu–Lu": 3.4, "Ag–Lu": 3.68}, "lowest_mixture_of_other_formulas": [{"formula": "Lu2O3", "space_group": "Ia-3", "share_of_atoms": 0.625, "formation_energy_eV_per_atom": -3.86, "structure_is_from": "the Materials Project"}, {"formula": "Ag2O", "space_group": "Pn-3m", "share_of_atoms": 0.375, "formation_energy_eV_per_atom": -0.148, "structure_is_from": "the Materials Project"}], "energy_above_that_mixture_meV_per_atom": -4}, "structure": {"cell": {"a": 3.4, "c": 18.7}, "sites": [["Ag", "3a", 0, 0, 0], ["Lu", "3b", 0, 0, 0.5], ["O", "6c", 0, 0, 0.1106]], "relaxed_in": "r²SCAN", "before_relaxation": {"source": "a calculated one from the Materials Project", "space_group": "R-3m", "cell": {"a": 3.374, "c": 18.59}, "sites": [["Ag", "3a", 0, 0, 0], ["Lu", "3b", 0, 0, 0.5], ["O", "6c", 0, 0, 0.1111]]}}, "notes_on_the_results": {"notes": ["Through its 6 O, Lu shares edges with 6 Lu. That count leaves out Ag.", "Another structure of this formula, one built by analogy with a form of YAgO₂, in space group P6_3/mmc, is level with the crystal, and has nearly the same volume.", "The relaxed crystal is itself among the listed phases, one from the Materials Project, and the Materials Project or the COD lists a sample in its space group.", "No moments survive from a start with parallel spins.", "The band gap is indirect, from the zone-boundary point k = (0.5, 0, 0.5) to Γ. The least direct gap lies at Γ. Here k is in the reciprocal axes of the conventional cell."]}, "run_times": {"relaxation_and_ground_state": ["r²SCAN single point, 2 runs (4 atoms): 5 s (196 k-points, spin-polarised) and 5 s (722 k-points) on 4 vCPUs.", "r²SCAN relaxation (4 atoms, 196 k-points, 4 steps): 4 s on 4 vCPUs (Intel Xeon 6975P-C).", "r²SCAN single point with band energies, 2 runs (4 atoms, 196 k-points): 4 s (bands at 8 k-points) and 6 s (bands at 99 k-points) on 4 vCPUs (AMD EPYC).", "Together these used 96 vCPU-seconds."]}}